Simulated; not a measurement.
{"formula": "V5Fe6Ni", "space_group": "Immm", "property": "magnetic ground state among collinear orders", "method": {"name": "r²SCAN", "program": "dft", "known_error": "On metals of V to Ni other than oxides and halides in our tests, it told rightly whether a magnet has a net moment or is an antiferromagnet in 82 of 96, made strong magnets' net moments 14% too large on average, and gave moments to 13 of 22 that have no magnetic order. Its competing phases and elements may have used any of our builds. Put on one zero, their energies agreed within 0.13 meV per atom in nine of ten, but about one magnetic run in fifty ended in another state."}, "notes": ["The moments are spins alone, and a site's is that within a sphere whose radius is about 0.4 of its atom's shortest bond.", "A label such as V1 counts that element's sites, in the structure's order.", "Moments that are too large can reverse the polarisation's sign, as they do in iron.", "r²SCAN puts the magnetic metals Cr, Fe and Co too low in energy beside many of their compounds, so one that has been made can seem unstable, most of all where that element is among its competing phases.", "In our tests r²SCAN made most magnetic metals' net moments too large, a few by over half. A weak moment can be several times too large, and even a large one may not be real."], "caution": "Some of these results are doubtful; see the notes after them.", "values": {"magnetic_order": "ferrimagnetic", "kind_of_order_is_decided_in_this_method": true, "net_moment_μB_per_formula_unit": 6.74, "magnetisation_T": 0.53, "site_moments_μB": {"V1": -1.34, "V2": -1.46, "V3": -1.34, "Fe1": 2.56, "Fe2": 2.5, "Ni": 0.63}, "spin_polarisation_at_fermi_level_percent": -20, "list_of_orders": [{"order": "the ground state's order (spins opposed in all of the Fe1–V2 pairs at 2.48 Å, all of the Fe1–V1 pairs at 2.50 Å, all of the Fe2–V3 pairs at 2.51 Å and none of the Fe1–Fe1 pairs at 2.85 Å)", "energy_meV_per_magnetic_atom": 0}, {"order": "spins opposed in all of the Fe1–V2 pairs at 2.48 Å, all of the Fe1–V1 pairs at 2.50 Å, 3/4 of the Fe2–V3 pairs at 2.51 Å and none of the Fe1–Fe1 pairs at 2.85 Å", "energy_meV_per_magnetic_atom": 43}, {"order": "spins opposed in half of the Fe1–V2 pairs at 2.48 Å, half of the Fe1–V1 pairs at 2.50 Å, all of the Fe2–V3 pairs at 2.51 Å and all of the Fe1–Fe1 pairs at 2.85 Å", "energy_meV_per_magnetic_atom": 53}]}, "structure": {"cell": {"a": 4.112, "b": 5.852, "c": 12.392}, "sites": [["V", "2a", 0, 0, 0], ["V", "4i", 0, 0, 0.3408], ["V", "4j", 0.5, 0, 0.1686], ["Fe", "4h", 0, 0.2565, 0.5], ["Fe", "8l", 0, 0.2479, 0.1681], ["Ni", "2d", 0.5, 0, 0.5]], "relaxed_in": "r²SCAN", "starting_structure": "a calculated one from the Alexandria database"}, "ground_state": {"method": "r²SCAN", "program": "dft", "energy_above_hull_meV_per_atom": 100}, "notes_on_the_results": {"notes": ["By their coarse meshes of k-points, the list's energies can be several meV off.", "The polarisation is averaged over about 0.1 eV, and is negative since it favours the minority spin.", "Spins are opposed in all of the Fe1–V2 pairs at 2.48 Å and in all of the Fe1–V1 pairs at 2.50 Å.", "This is the lowest state found from 74 collinear starts. The list's distances and energies, per V or Fe or Ni atom, are from rougher runs with fewer k-points, on the structure relaxed from parallel spins. Some spins of a parallel start turned over by themselves, so there is no relaxed parallel state to compare with. The list leaves out further states, from +59 up."]}}